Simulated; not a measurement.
{"formula": "Y2Ga3Al", "space_group": "Cm", "property": "Bader charges", "method": {"name": "r²SCAN, with Bader's analysis of the density", "program": "our DFT code", "known_error": "In our tests on over 100 crystals, our DFT code's and VASP's mean charges of an element differed by 0.01 e in the median, and by about 0.3 e at most, in perchlorates, where our DFT code's match a calculation with all the electrons."}, "notes": ["Sites are numbered by element in the order of the structure's list, and are given only where an element's atoms differ by 0.05 e or more.", "A Bader charge is not an oxidation state: in a salt it's usually smaller, and in an alloy it also counts how the atoms share the space.", "Our own script averages the atoms' charges, and gives any maximum of the density on a bond between two like atoms of a non-metal or metalloid to those atoms.", "Electrons between the atoms, as in an electride, count as an atom's unless the density has a maximum there."], "values": {"mean_charges_e": {"Y": 1.51, "Ga": -1.13, "Al": 0.38}, "charges_of_unlike_sites_e": {"Ga1": -0.97, "Ga2": -0.89, "Ga3": -1.53}, "mean_basin_volumes_Å3": {"Y": 16.8, "Ga": 23.9, "Al": 16.5}}, "structure": {"cell": {"a": 10.684, "b": 4.244, "c": 7.035, "beta": 130.19}, "sites": [["Y", "2a", 0, 0, 0], ["Y", "2a", 0.1192, 0, 0.6239], ["Ga", "2a", 0.3958, 0, 0.5966], ["Ga", "2a", 0.7176, 0, 0.4137], ["Ga", "2a", 0.7213, 0, 0.022], ["Al", "2a", 0.3953, 0, 0.206]], "relaxed_in": "r²SCAN", "starting_structure": "a calculated one from the Alexandria database"}, "ground_state": {"method": "r²SCAN", "program": "our DFT code", "energy_above_hull_meV_per_atom": 49, "magnetic_order": "none"}, "run_times": {"this_property": ["Our DFT code, r²SCAN single point with Bader charges (6 atoms, 720 k-points): 38 s on 4 vCPUs (AMD EPYC)."]}}